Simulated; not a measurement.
{"formula": "KH3Se2O6", "space_group": "Pbcn", "property": "electric field gradients and quadrupole couplings", "method": {"name": "r²SCAN+rVV10", "program": "dft", "known_error": "In our tests on 74 crystals, 83 quadrupole couplings of various elements lay typically 10% from the measured ones, and within 25% four times in five, though small ones can be far off."}, "notes": ["The gradients are for atoms at rest. Vzz is the tensor's principal value of largest size. A coupling is the size of eQVzz/h, for the isotope's tabulated quadrupole moment Q (Stone, IAEA, INDC(NDS)-0833, 2021). A site's number counts its element's sites in the structure's order.", "Our tests had no ²H. Where water or a CH₃, NH₃ or NH₄ group turns, a measured coupling is an average, and can be far smaller.", "The remaining notes are on the crystal's structure and ground state.", "The gap in r²SCAN+rVV10 is typically 20 to 30% too narrow, by our tests."], "caution": "Some of these results are doubtful; see the notes after them.", "values": {"sites": {"K": {"Vzz_1e21_V_per_m2": -1.55, "asymmetry": 0.04, "Vzz_axis": "towards a neighbouring O", "isotope": "39K", "quadrupole_coupling_size_MHz": 2.26, "highest_NQR_line_MHz": 1.13}, "H1": {"Vzz_1e21_V_per_m2": 0.35, "asymmetry": 0.66, "isotope": "2H", "quadrupole_coupling_size_MHz": 0.024, "highest_NQR_line_MHz": 0.022}, "H2": {"Vzz_1e21_V_per_m2": 2.37, "asymmetry": 0.19, "isotope": "2H", "quadrupole_coupling_size_MHz": 0.164, "highest_NQR_line_MHz": 0.131}, "Se": {"Vzz_1e21_V_per_m2": -39.4, "asymmetry": 0.23}, "O1": {"Vzz_1e21_V_per_m2": 13.3, "asymmetry": 0.59, "isotope": "17O", "quadrupole_coupling_size_MHz": 8.21, "highest_NQR_line_MHz": 2.32}, "O2": {"Vzz_1e21_V_per_m2": 14.4, "asymmetry": 0.23, "isotope": "17O", "quadrupole_coupling_size_MHz": 8.91, "highest_NQR_line_MHz": 2.64}, "O3": {"Vzz_1e21_V_per_m2": 13.0, "asymmetry": 0.92, "isotope": "17O", "quadrupole_coupling_size_MHz": 8.02, "highest_NQR_line_MHz": 2.15}}}, "structure": {"cell": {"a": 15.927, "b": 6.075, "c": 6.246}, "sites": [["K", "4c", 0, 0.1815, 0.25], ["H", "4c", 0, 0.62, 0.25], ["H", "8d", 0.1751, 0.0649, 0.5356], ["Se", "8d", 0.1505, 0.3208, 0.7971], ["O", "8d", 0.0638, 0.3894, 0.6443], ["O", "8d", 0.1124, 0.1091, 0.9359], ["O", "8d", 0.2103, 0.1889, 0.5973]], "relaxed_in": "r²SCAN+rVV10", "starting_structure": "a calculated one from the Materials Project"}, "ground_state": {"method": "r²SCAN+rVV10", "program": "dft", "energy_above_hull_meV_per_atom": 0, "magnetic_order": "none"}, "notes_on_the_results": {"notes": ["Among the atoms of K, Vzz lies along 2 different directions.", "Where the asymmetry is near 1, Vzz's sign and axis say little."]}, "run_times": {"this_property": ["r²SCAN+rVV10 single point with electric field gradients (48 atoms, 60 k-points): 18 s on 16 vCPUs (AMD EPYC)."]}}